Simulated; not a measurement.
{"formula": "AgBi2CuSe4", "space_group": "Pmn2_1", "property": "orbital make-up of the electronic states", "method": {"name": "r²SCAN+rVV10, with Löwdin's projections of the states", "program": "our DFT code", "known_error": "In our tests on 61 crystals, our DFT code and VASP agreed within 0.05 eV on a centre and 1 point on a share nine times in ten, but another choice of orbitals often changes a share by 10 to 60% of itself, and typically moves a centre by 0.1 eV, or by 0.3 for an early metal's d and 0.7 for a metal's p."}, "notes": ["Our DFT code projects the states on free atoms' orbitals, made orthogonal by Löwdin's method, and our own script averages over energy, so counts and shares are approximate.", "A shell's centre is the mean energy of the middle 80% of its filled states, over all its element's atoms, and its marks are the means around their 10% and 90% points. Its count includes its share of the bonds, so a formally empty shell has one too.", "Energies are from the valence-band top, and states are counted down to −12 eV, or −17 for Bi 6s, Bi 6p and Se 4p. A shell may have gaps between its marks, so its centre is a mean and needn't be a level. Weight in a distant band can pull a mark far out, and the centre too.", "The shares of the highest filled and the lowest empty state are means over any states that are degenerate with them. Those within 0.3 eV can differ, since a flatter band nearby can outweigh that state.", "The rest of the states lies in shells that aren't named, such as most elements' outer s, or in no orbital, as between the atoms. Most metals' empty p shells aren't projected on, so their neighbours' counts and shares take in part of that weight.", "These states are calculated without spin–orbit coupling, which would split Bi 6p and Se 4p, and could mix or swap the make-up of the band edges.", "The remaining notes are on the crystal's structure and ground state.", "The ground state's band edges weren't searched for again with spin–orbit coupling, so its gap with that may be too wide. The ground state's two gaps alone don't show whether spin–orbit coupling has inverted the bands.", "r²SCAN+rVV10 puts Cu's and Ag's filled d levels too high, so such a compound's gap is typically 0.6 to 1.1 eV too narrow, and can close.", "With spin–orbit coupling a gap in r²SCAN+rVV10 is usually too narrow, unless the bands are inverted, so it needn't be nearer the real one than the gap without."], "structure": {"cell": {"a": 8.452, "b": 8.398, "c": 6.45}, "sites": [["Ag", "2a", 0, 0.1704, 0], ["Bi", "4b", 0.2418, 0.3193, 0.4655], ["Cu", "2a", 0, 0.8197, 0.4963], ["Se", "2a", 0, 0.0977, 0.3972], ["Se", "2a", 0, 0.8661, 0.8621], ["Se", "4b", 0.2363, 0.6867, 0.3844]], "relaxed_in": "r²SCAN+rVV10", "starting_structure": "a calculated one from the Alexandria database"}, "values": {"filled_shells": {"Ag 4d": {"electrons_per_atom": 9.8, "centre_eV": -3.74, "lower_mark_eV": -4.7, "upper_mark_eV": -2.0}, "Bi 6s": {"electrons_per_atom": 1.9, "centre_eV": -11.03, "lower_mark_eV": -14.3, "upper_mark_eV": -5.2}, "Bi 6p": {"electrons_per_atom": 2.4, "centre_eV": null, "lower_mark_eV": null, "upper_mark_eV": -1.3}, "Cu 3d": {"electrons_per_atom": 9.7, "centre_eV": -1.92, "lower_mark_eV": -3.5, "upper_mark_eV": -0.7}, "Se 4p": {"electrons_per_atom": 4.6, "centre_eV": -3.15, "lower_mark_eV": -5.2, "upper_mark_eV": -0.7}}, "shares_within_0.3_eV_of_the_valence_band_top_percent": {"Se 4p": 58, "Cu 3d": 25, "Ag 4d": 5, "Bi 6p": 4, "Bi 6s": 4, "the rest": 3}, "shares_within_0.3_eV_of_the_conduction_band_bottom_percent": {"Bi 6p": 54, "Se 4p": 26, "Cu 3d": 3, "Ag 4d": 1, "Bi 6s": 1, "the rest": 16}, "shares_of_the_highest_filled_state_percent": {"Se 4p": 66, "Cu 3d": 21, "Bi 6s": 6, "Ag 4d": 5, "Bi 6p": 1, "the rest": 2}, "shares_of_the_lowest_empty_state_percent": {"Bi 6p": 54, "Se 4p": 25, "Cu 3d": 4, "Ag 4d": 1, "Bi 6s": 1, "the rest": 15}}, "ground_state": {"method": "r²SCAN+rVV10", "program": "our DFT code", "energy_above_hull_meV_per_atom": 136, "magnetic_order": "none"}, "notes_on_the_results": {"notes": ["Part of Bi 6p lies far down, among the s bands, which pull its lower mark down to −10.0 eV, and can pull its centre too, which comes out at −3.94 eV, so neither is given as a value."]}, "run_times": {"this_property": ["Our DFT code, r²SCAN+rVV10 single point with density of states (16 atoms, 80 k-points, 441-point k-mesh for the density of states): 3.2 min on 16 vCPUs (Intel Xeon)."]}}